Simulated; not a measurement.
{"formula": "CdSnAsP", "space_group": "Cc", "property": "Seebeck coefficient against doping and temperature", "of": {"carriers": "electrons"}, "method": {"name": "Boltzmann equation at a constant relaxation time, on HSE06's bands with spin–orbit coupling, as our own script fitted them to its levels and r²SCAN's", "program": "The DFT code and BoltzTraP2 26.3.1", "known_error": "In our tests on 16 doped crystals with gaps under 1 eV in r²SCAN, it missed 66 measured coefficients by 20 μV/K in the median, and nine in ten by under 70."}, "notes": ["BoltzTraP2 interpolated the bands from 381 k-points that symmetry leaves distinct, and misses further points near the edges by about 2 meV.", "Each mass is that of one parabolic band with as many electrons and the same conductivity or Seebeck coefficient. Those are of the electrons alone, and count the undoped crystal's own among them.", "The values without an axis are for grains of all orientations side by side. In so low a symmetry the axes are the conductivity's principal ones, which are found anew at each doping and temperature.", "While one sign of carrier conducts, the coefficient depends on how the relaxation time changes with energy, and not on its length. The second set of values has scattering in proportion to the density of states, which in doped crystals missed measurements by more, nearly always falling short, and sometimes had the wrong sign.", "Doping only moves the Fermi level in the static crystal's bands, which is crude at 10²¹ per cm³. Phonon drag and polarons are left out, and whether the crystal can be so doped or so heated isn't calculated."], "caution": "Some of these results are doubtful; see the notes after them.", "structure": {"cell": {"a": 8.501, "b": 8.502, "c": 7.228, "beta": 125.65}, "sites": [["Cd", "4a", 0, 0.1354, 0], ["Sn", "4a", 0.0113, 0.3777, 0.5008], ["As", "4a", 0.1341, 0.1243, 0.7497], ["P", "4a", 0.1296, 0.3808, 0.2514]], "relaxed_in": "r²SCAN+rVV10", "starting_structure": "a calculated one from the Open Quantum Materials Database"}, "values": {"net_doping_per_cm3": [1e+18, 1e+19, 1e+20, 1e+21], "seebeck_coefficient_microvolt_per_K": {"300 K": [-151, -47, null, null], "600 K": [-237, -92, null, null], "900 K": [-293, -133, null, null]}, "seebeck_coefficient_with_scattering_by_density_of_states_microvolt_per_K": {"300 K": [-101, -14, null, null], "600 K": [-174, -36, null, null], "900 K": [-223, -63, null, null]}, "seebeck_coefficient_by_axis_microvolt_per_K": {"best conducting": {"300 K": [-150, -46, null, null], "600 K": [-236, -91, null, null], "900 K": [-292, -132, null, null]}, "second": {"300 K": [-151, -47, null, null], "600 K": [-237, -92, null, null], "900 K": [-294, -134, null, null]}, "third": {"300 K": [-151, -47, null, null], "600 K": [-238, -92, null, null], "900 K": [-294, -134, null, null]}}, "conductivity_over_relaxation_time_1e18_per_ohm_m_s": {"300 K": [0.4, 3.0, null, null], "600 K": [0.36, 2.8, null, null], "900 K": [0.32, 2.6, null, null]}, "conductivity_over_relaxation_time_by_axis_1e18_per_ohm_m_s": {"best conducting": {"300 K": [0.43, 3.1, null, null], "600 K": [0.38, 3.0, null, null], "900 K": [0.34, 2.8, null, null]}, "second": {"300 K": [0.39, 2.9, null, null], "600 K": [0.35, 2.8, null, null], "900 K": [0.31, 2.6, null, null]}, "third": {"300 K": [0.39, 2.9, null, null], "600 K": [0.34, 2.7, null, null], "900 K": [0.31, 2.5, null, null]}}, "undoped_seebeck_coefficient_microvolt_per_K": {"600 K": -455, "900 K": -292}, "undoped_seebeck_coefficient_with_scattering_by_density_of_states_microvolt_per_K": {"600 K": -620, "900 K": -403}, "undoped_seebeck_coefficient_by_axis_microvolt_per_K": {"best conducting": {"600 K": -420, "900 K": -274}, "second": {"600 K": -484, "900 K": -308}, "third": {"600 K": -464, "900 K": -295}}, "undoped_conductivity_over_relaxation_time_1e18_per_ohm_m_s": {"600 K": 0.0019, "900 K": 0.042}, "undoped_conductivity_over_relaxation_time_by_axis_1e18_per_ohm_m_s": {"best conducting": {"600 K": 0.0021, "900 K": 0.045}, "second": {"600 K": 0.0018, "900 K": 0.041}, "third": {"600 K": 0.0018, "900 K": 0.04}}, "undoped_carriers_of_each_sign_per_cm3": {"600 K": 4400000000000000.0, "900 K": 1.1e+17}, "fermi_level_above_the_conduction_band_bottom_eV": {"300 K": [0.05, 0.22, null, null], "600 K": [0.0, 0.21, null, null], "900 K": [-0.06, 0.18, null, null]}, "conductivity_mass_in_electron_masses": {"300 K": [0.07, 0.095, null, null], "600 K": [0.079, 0.1, null, null], "900 K": [0.09, 0.11, null, null]}, "seebeck_mass_in_electron_masses": {"300 K": [0.061, 0.073, null, null], "600 K": [0.066, 0.075, null, null], "900 K": [0.071, 0.08, null, null]}, "highest_power_factor_over_relaxation_time_1e10_W_per_m_K2_s": {"300 K": 0.92, "600 K": 2.5, "900 K": 4.9}, "doping_at_that_power_factor_per_cm3": {"300 K": 1e+18, "600 K": 4e+18, "900 K": 6e+19}, "seebeck_coefficient_at_that_power_factor_microvolt_per_K": {"300 K": -138, "600 K": -135, "900 K": -70}, "with_a_coefficient_of_at_least_100_microvolt_per_K": {"highest_power_factor_over_relaxation_time_1e10_W_per_m_K2_s": {"900 K": 4.6}, "doping_at_that_power_factor_per_cm3": {"900 K": 1e+19}, "seebeck_coefficient_at_that_power_factor_microvolt_per_K": {"900 K": -127}}, "gap_of_these_bands_eV": 0.74}, "ground_state": {"method": "r²SCAN+rVV10", "program": "dft", "energy_above_hull_meV_per_atom": 2, "magnetic_order": "none"}, "notes_on_the_results": {"notes": ["The bands are r²SCAN's, corrected by a fit to HSE06's own levels at 45 k-points. Near the edges the fit misses a point that is left out of it by about 2 meV, on average.", "The bands have a gap of 0.74 eV, against a gap of 0.38 eV in r²SCAN with spin–orbit coupling. HSE06 was made self-consistent on a thin k-mesh, which can widen a narrow gap by about 0.05 eV.", "Within 0.3 eV of their bottom, the conduction bands have minima at Γ (one valley).", "The undoped values hang on the gap, and the coefficient above all on the assumption that electrons and holes have the same relaxation time. At 600 K they hold only for a perfect crystal, since a real one's defects can outnumber so few carriers. At 300 K the gap is too wide for the sums to give them.", "A null Seebeck coefficient at one doping is where the Fermi level would lie over 0.5 eV beyond the gap, which wasn't calculated.", "The highest power factor is sought among the dopings of 10¹⁷ to 10²¹ per cm³ that give the coefficient the carriers' own sign, and leave the Fermi level within 0.5 eV of the gap. At 900 K it is still rising at one of those limits. At 900 K its coefficient is under 100 μV/K in size, so the carriers' own conduction of heat would leave a poor thermoelectric.", "The remaining notes are on the crystal's structure and ground state.", "In r²SCAN+rVV10, a gap as narrow as this crystal's is often half the real one, or less."]}, "run_times": {"this_property": ["r²SCAN single point, 2 runs (8 atoms): 7 s (48 k-points) and 16 s (180 k-points) on 4 vCPUs (AMD EPYC).", "r²SCAN single point with band energies (8 atoms, 5×5×5 k-mesh, bands at 172 k-points): 17 s on 16 vCPUs (AMD EPYC).", "r²SCAN single point with band energies (8 atoms, 5×5×5 k-mesh, bands at 5 k-points): 12 s on 4 vCPUs (AMD EPYC).", "r²SCAN+SOC single point with band energies, 8 runs (8 atoms, 100 k-points): from 22 s (bands at 8 k-points) to 61 s (bands at 78 k-points) on 16 vCPUs (Intel Xeon), summing to 5.5 min.", "Gaussian-process model of a hybrid's correction to the bands, 3 runs: 2 s each on 4 vCPUs (AMD EPYC), summing to 6 s.", "HSE06+SOC single point with band energies, 2 runs (8 atoms, 16 k-points, light settings): 4.5 min (bands at 16 k-points) and 4.7 min (bands at 21 k-points) on 16 vCPUs (Intel Xeon).", "BoltzTraP2, band interpolation and Boltzmann transport (8 atoms, 10 bands, 381 irreducible k-points): 20 s on 4 vCPUs (AMD EPYC).", "BoltzTraP2, band interpolation and search for valleys (8 atoms, 10 bands, 381 irreducible k-points): 18 s on 4 vCPUs (AMD EPYC).", "Together these used 4.1 vCPU-hours."]}}